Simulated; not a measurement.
{"formula": "BiB3O6", "space_group": "P2_1/c", "property": "refractive index and optical absorption", "method": {"name": "r²SCAN with spin–orbit coupling, by independent particles, with the shift that would give HSE06's gap without the coupling, and without excitons, local fields or phonons", "program": "dft", "known_error": "In our tests it missed 15 measured gaps of compounds of Tl, Pb or Bi by 0.4 eV on average, mostly too low, and eight refractive indices were 4% too high."}, "notes": ["Each transition is smeared by 0.1 eV, which limits how well an onset is placed.", "The remaining notes are on the crystal's structure and ground state.", "With spin–orbit coupling a gap in r²SCAN is usually too narrow, so it needn't be nearer the real one than the gap without."], "values": {"refractive_index_at_long_wavelengths": 2.0, "electronic_permittivity": 3.99, "refractive_index_at_589_nm": 2.04, "refractive_index_at_589_nm_by_polarisation": {"at 3° from a": 2.02, "along b": 2.02, "nearly perpendicular to the ab plane": 2.08}, "birefringence_at_long_wavelengths": 0.06, "birefringence_at_589_nm": 0.067, "abbe_number": 31, "onset_of_direct_absorption_at_1_per_μm_eV": 4.59, "onset_above_band_gap_eV": 0.2, "onset_of_direct_absorption_at_10_per_μm_eV": 4.91, "direct_absorption_at_589_nm_per_μm": 0, "efficiency_of_an_ideal_solar_cell_0.5_μm_thick_by_direct_absorption_percent": 0.0}, "measured": ["Measured on BiB3O6 (monoclinic, C2): electronic permittivity 2.9 (single crystal, along b, 300 K, polarized IR reflectivity).", "Measured on BiB3O6 (monoclinic, C2): electronic permittivity 3.3 (single crystal, along c, 300 K, polarized IR reflectivity).", "Measured on BiB3O6 (C2): refractive index 1.7854 (single crystal, middle principal value).", "Measured on Bi(BO2)3 (C2): refractive index 1.9518 (at 589 nm, greatest principal value).", "Measured on Bi(BO2)3 (C2): refractive index 1.7806 (at 589 nm, least principal value).", "Measured on BiB3O6 (C2): refractive index 1.757 (single crystal, at 1064 nm, least principal value, 298 K).", "Measured on BiB3O6 (C2): refractive index 1.917 (single crystal, at 1064 nm, greatest principal value, 298 K).", "Measured on BiB3O6 (C2): refractive index 1.7585 (single crystal, least principal value)."], "structure": {"cell": {"a": 4.263, "b": 11.713, "c": 7.278, "beta": 91.02}, "sites": [["Bi", "4e", 0.1609, 0.1149, 0.3695], ["B", "4e", 0.2, 0.0926, 0.8687], ["B", "4e", 0.3105, 0.6253, 0.4348], ["B", "4e", 0.319, 0.6614, 0.7941], ["O", "4e", 0.1481, 0.6266, 0.6173], ["O", "4e", 0.1929, 0.5296, 0.3215], ["O", "4e", 0.2117, 0.7223, 0.3246], ["O", "4e", 0.2288, 0.5795, 0.9389], ["O", "4e", 0.3441, 0.1581, 0.7258], ["O", "4e", 0.3559, 0.1162, 0.0411]], "relaxed_in": "r²SCAN", "starting_structure": "a calculated one from the Materials Project"}, "ground_state": {"method": "r²SCAN", "program": "dft", "energy_above_hull_meV_per_atom": 0, "magnetic_order": "none"}, "notes_on_the_results": {"notes": ["Every transition is moved up by 1.07 eV, which without the coupling would make the least direct gap 5.11 eV, as in HSE06. The coupling narrows r²SCAN's least direct gap by 0.53 eV, to 3.50 eV, which the shift makes 4.58 eV. It narrows r²SCAN's band gap by 0.55 eV, and the same change turns the 4.94 eV in HSE06 into 4.39 eV.", "The polarisations' onsets lie close together: their spread, from where one reaches 1 per μm to where all do, is 0.05 eV.", "Up to 12 eV, the mean ε₂, smoothed, has peaks of 4.1 at 5.6 eV and 4.6 at 8.2 eV.", "Without the coupling, by the same functional and shift, absorption would reach 1 per μm at 5.21 eV, which is 0.27 eV above its band gap of 4.94 eV; the spread between polarisations would be 0.18 eV; the index at 589 nm would be 2.00; the Abbe number would be 40.5; a film's efficiency would be 0.0%.", "The remaining notes are on the crystal's structure and ground state.", "Without spin–orbit coupling, a wide gap in r²SCAN of an oxide of Bi is typically within about 10% of the measured edge of absorption."]}, "run_times": {"this_property": ["r²SCAN single point (40 atoms, 24 k-points): 19 s on 4 vCPUs (AMD EPYC).", "HSE06 single point with band energies (40 atoms, 20 k-points, bands at 8 k-points): 54 s on 16 vCPUs (AMD EPYC).", "r²SCAN+SOC single point with band energies (40 atoms, 24 k-points, with a search for the band edges over many further k-points): 36 s on 16 vCPUs (AMD EPYC).", "r²SCAN+SOC single point with independent-particle optics (40 atoms, 72 k-points, 576-point k-mesh for the optics, 184 empty bands): 52 min on 32 vCPUs (AMD EPYC).", "r²SCAN single point with independent-particle optics, 2 runs (40 atoms, 92 empty bands): 4.2 min (72 k-points, 576-point k-mesh for the optics) and 4.3 min (48 k-points) on 16 vCPUs (AMD EPYC).", "Together these used 30 vCPU-hours."]}}